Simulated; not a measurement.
{"material": "HfH₂ on c-BN(110)", "family": "contacts to nitride semiconductors", "design": {"semiconductor": "c-BN", "face": "(110)", "contact": "HfH2"}, "name": "HfH₂ on c-BN(110)", "semiconductor": "c-BN", "semiconductor_face": "(110)", "contact": "HfH2", "contact_structure": "relaxed from COD 2310961", "contact_space_group": "I4/mmm", "spin": "none, so any magnetic order is left out", "terminating_element": null, "segregated_element": null, "method": "Periodic cells of alternating semiconductor and contact, each with two interfaces and its own orientation of the contact, which takes the strain. The learned potential PET-MAD chose each cell's endings and arrangement. Our DFT code then relaxed all but the semiconductor's middle in r²SCAN (PAW, 480 eV). A barrier joins r²SCAN's Fermi level to the bulk's HSE06 band edges through the electrostatic potential in that middle, with spin–orbit coupling in the valence edge. It and the interface energy are means of the cell's two interfaces. The interface energy is against the bulk semiconductor and the strained contact, whose strain energy is the learned potential's, at the chemical potentials given, which are in the middle of any range that is left free, and against the pure element for any added atoms. That with no reservoir has each cell at the potentials that favour it least, of those that the two crystals allow. A relaxation has settled once its forces are under 0.12 eV/Å and the next step promises under 0.03 eV, or once they are under 0.35 eV/Å and two steps have gained under 0.03 eV.", "check_against_measurements": {"summary": "This method failed its comparison with measurements on such contacts. Against published electron barriers of 13 contacts on GaN and AlN, it was 1.16 eV off (root mean square), though studies of n-type and p-type layers differ by more than that among themselves. Within one study, the difference between two contacts was 1.00 eV off, which is worse than the 0.42 eV of predicting none. AlGaN₂, BN, most compounds and interface energies are unchecked. That comparison came before the search was made to favour stoichiometric faces, and a rerun of most of its cases was still worse than predicting none. The calculated gaps of GaN and AlN are 3.15 and 5.61 eV, against a measured 3.43 (Liu et al., MRS Proceedings) and 6.02 (Physical Review B 82, 075208, 2010). So these values are this method's, and aren't known to be a real contact's.", "properties": {}}, "notes": ["every interface is clean and at 0 K; the search lets the outer 3 to 4 Å of each crystal mix, which for a reactive metal can take up most or all of the contact, as that may be only 11 Å thick", "the search is short and can miss the lowest arrangement, and the barriers have no image lowering or band bending", "the k-mesh is shifted to leave out the zone's centre, so states at a band's very edge aren't sampled; a negative barrier means that the Fermi level lies in the band, and its size is rough", "VASP supplied the band edges' small steps from the k-mesh to the true extrema, and the spin–orbit shift", "in choosing the cells, any more or less N than a stoichiometric face has was priced at whichever end of the semiconductor's range of chemical potentials favours it least"], "caution": "Some of these results are doubtful; see the notes after them.", "electron_barrier_eV": 3.33, "hole_barrier_eV": 2.45, "hse06_band_gap_eV": 5.78, "interface_energy_J_per_m2": 2.96, "interface_energy_with_no_reservoir_J_per_m2": 3.16, "values_are": "means over the cells", "cells_without_a_result": 0, "barrier_standard_error_eV": 0.19, "barrier_standard_error_is": "from the 0.27 eV by which such a contact's cells usually scatter", "chemical_potentials_against_the_elements_eV": {"B": -1.32, "N": -1.32, "Hf": -0.8, "H": -0.4}, "cells": [{"contact_face": "(001)", "contact_strains_percent": [4.3, -1.7], "area_angstrom2": 36.9, "formula": "H38B52Hf18N52", "electron_barrier_eV": 3.36, "hole_barrier_eV": 2.43, "interface_energy_J_per_m2": 2.87, "rough_electron_barriers_at_the_semiconductors_upper_and_lower_faces_from_the_field_in_its_middle_eV": [3.29, 3.43], "k_mesh": [6, 4, 1], "largest_force_eV_per_angstrom": 0.327, "relaxation_settled": true, "thickest_mixed_layer_angstrom": 0.0, "contact_atoms": 56, "contact_atoms_over_3.6_angstrom_from_the_semiconductors": 30, "structure_from_the_learned_potential": {"lattice_angstrom": [[-5.11, 0.0, 0.0], [-2.555, -7.227, 0.0], [-0.016, -1.284, 30.154]], "species": ["Hf", "Hf", "Hf", "H", "H", "H", "H", "H", "H", "Hf", "Hf", "Hf", "H", "H", "H", "H", "N", "N", "N", "N", "B", "B", "B", "B", "B", "N", "N", "B", "B", "B", "N", "N", "N", "B", "N", "B", "B", "B", "N", "N", "B", "N", "B", "B", "N", "B", "N", "N", "N", "N", "N", "N", "B", "B", "B", "B", "N", "N", "N", "N", "B", "B", "B", "B", "N", "N", "N", "N", "B", "B", "B", "B", "N", "N", "N", "N", "B", "B", "B", "B", "N", "N", "N", "N", "B", "B", "B", "B", "N", "N", "N", "N", "B", "B", "B", "B", "B", "B", "N", "N", "N", "B", "B", "N", "N", "N", "B", "B", "N", "B", "N", "B", "B", "B", "B", "B", "N", "N", "N", "N", "H", "H", "H", "H", "Hf", "Hf", "Hf", "H", "H", "H", "H", "H", "H", "Hf", "Hf", "Hf", "H", "H", "H", "H", "H", "H", "Hf", "Hf", "Hf", "H", "H", "H", "H", "H", "H", "Hf", "Hf", "Hf", "H", "H", "H", "H", "H", "H"], "cartesian_positions_angstrom": [[-6.388, -6.662, -12.504], [-1.279, -1.887, -12.501], [-3.835, -4.271, -12.482], [-5.104, -0.665, -11.452], [-2.561, -0.664, -11.453], [-5.154, -5.458, -11.34], [-2.508, -5.456, -11.342], [-2.538, -3.078, -11.357], [-5.126, -3.079, -11.358], [-3.832, -6.713, -10.435], [-3.834, -1.847, -10.416], [-6.387, -4.231, -10.259], [-2.548, -0.647, -9.363], [-5.119, -0.648, -9.361], [-2.807, -4.43, -9.211], [-4.859, -4.432, -9.205], [-1.279, -2.828, -8.349], [-3.834, -6.34, -8.28], [-3.835, -2.701, -8.297], [-6.39, -6.274, -8.261], [-2.527, -7.13, -8.206], [-5.141, -7.129, -8.21], [-2.584, -3.585, -8.215], [-5.084, -3.584, -8.208], [-1.277, -1.825, -7.081], [-5.108, -0.925, -7.041], [-2.558, -0.921, -7.042], [-3.831, -1.806, -7.031], [-3.834, -5.421, -7.001], [-6.386, -5.409, -7.003], [-2.568, -4.528, -6.984], [-5.098, -4.528, -6.981], [-1.282, -2.708, -5.758], [-5.109, -7.235, -5.732], [-3.832, -2.702, -5.741], [-2.557, -7.238, -5.73], [-2.56, -3.607, -5.722], [-5.107, -3.603, -5.723], [-6.389, -6.333, -5.738], [-3.834, -6.338, -5.736], [-1.28, -1.808, -4.467], [-2.556, -0.906, -4.47], [-3.833, -1.806, -4.462], [-6.386, -5.42, -4.461], [-2.558, -4.518, -4.463], [-3.835, -5.421, -4.459], [-5.115, -0.91, -4.465], [-5.11, -4.512, -4.462], [-6.387, -6.323, -3.194], [-3.832, -6.323, -3.194], [-3.832, -2.71, -3.194], [-1.278, -2.71, -3.194], [-5.11, -3.613, -3.194], [-2.555, -3.613, -3.194], [-2.555, 0.0, -3.194], [0.0, 0.0, -3.194], [-5.11, -4.517, -1.916], [-2.555, -4.517, -1.916], [-2.555, -0.903, -1.916], [-5.11, -0.903, -1.916], [-3.832, -1.807, -1.916], [-1.278, -1.807, -1.916], [-3.832, -5.42, -1.916], [-6.387, -5.42, -1.916], [-3.832, -2.71, -0.639], [-1.278, -2.71, -0.639], [-3.832, -6.323, -0.639], [-6.387, -6.323, -0.639], [-2.555, 0.0, -0.639], [0.0, 0.0, -0.639], [-2.555, -3.613, -0.639], [-5.11, -3.613, -0.639], [-2.555, -0.903, 0.639], [-5.11, -0.903, 0.639], [-2.555, -4.517, 0.639], [-5.11, -4.517, 0.639], [-3.832, -5.42, 0.639], [-6.387, -5.42, 0.639], [-1.278, -1.807, 0.639], [-3.832, -1.807, 0.639], [-3.832, -6.323, 1.916], [-6.387, -6.323, 1.916], [-1.278, -2.71, 1.916], [-3.832, -2.71, 1.916], [-2.555, -3.613, 1.916], [-5.11, -3.613, 1.916], [0.0, 0.0, 1.916], [-2.555, 0.0, 1.916], [-2.555, -4.517, 3.194], [-5.11, -4.517, 3.194], [-5.11, -0.903, 3.194], [-2.555, -0.903, 3.194], [-1.278, -1.807, 3.194], [-3.832, -1.807, 3.194], [-6.387, -5.42, 3.194], [-3.832, -5.42, 3.194], [-5.106, -7.216, 4.452], [-2.557, -7.217, 4.453], [-3.832, -6.312, 4.466], [-1.279, -2.719, 4.47], [-3.832, -2.712, 4.463], [-2.554, -3.621, 4.46], [-5.11, -3.619, 4.461], [-6.388, -6.318, 4.483], [-5.126, -0.909, 5.718], [-2.541, -0.913, 5.714], [-1.276, -1.802, 5.735], [-3.835, -1.791, 5.733], [-2.558, -4.533, 5.769], [-3.832, -5.418, 5.757], [-5.106, -4.532, 5.768], [-6.385, -5.435, 5.806], [-5.085, -7.194, 6.934], [-2.582, -7.193, 6.939], [-5.082, -3.521, 6.941], [-2.584, -3.519, 6.941], [-1.277, -2.735, 7.006], [-3.835, -6.319, 7.015], [-3.835, -2.654, 7.006], [-6.388, -6.444, 7.068], [-2.273, -0.802, 7.933], [-0.284, -0.8, 7.936], [-5.112, -4.288, 8.079], [-2.564, -4.282, 8.082], [-3.832, -0.756, 8.941], [-3.837, -5.511, 9.142], [-1.281, -3.17, 9.16], [-5.147, -6.781, 10.039], [-2.53, -6.788, 10.038], [-5.071, -1.929, 10.058], [-2.603, -1.937, 10.06], [-2.563, -4.349, 10.169], [-5.116, -4.357, 10.17], [-1.29, -0.735, 11.189], [-6.4, -5.59, 11.201], [-3.844, -3.126, 11.227], [-5.122, -6.779, 12.265], [-2.564, -4.36, 12.28], [-5.129, -1.932, 12.276], [-2.566, -6.777, 12.266], [-5.125, -4.359, 12.281], [-2.56, -1.93, 12.278], [-3.847, -5.562, 13.347], [-1.292, -3.151, 13.349], [-3.847, -0.742, 13.356], [-5.125, -4.36, 14.429], [-2.567, -1.947, 14.432], [-2.571, -6.766, 14.43], [-2.569, -4.358, 14.43], [-5.126, -1.946, 14.433], [-5.124, -6.765, 14.431], [-3.849, -3.153, 15.51], [-1.294, -0.742, 15.515], [-6.404, -5.56, 15.506], [-5.121, -1.947, 16.582], [-5.123, -6.752, 16.587], [-2.571, -4.367, 16.589], [-2.576, -1.947, 16.583], [-2.575, -6.751, 16.588], [-5.126, -4.367, 16.59]]}, "structure_relaxed_in_r2scan": {"lattice_angstrom": [[-5.11, 0.0, 0.0], [-2.555, -7.227, 0.0], [-0.001, -1.398, 30.154]], "species": ["Hf", "Hf", "Hf", "H", "H", "H", "H", "H", "H", "Hf", "Hf", "Hf", "H", "H", "H", "H", "N", "N", "N", "N", "B", "B", "B", "B", "B", "N", "N", "B", "B", "B", "N", "N", "N", "B", "N", "B", "B", "B", "N", "N", "B", "N", "B", "B", "N", "B", "N", "N", "N", "N", "N", "N", "B", "B", "B", "B", "N", "N", "N", "N", "B", "B", "B", "B", "N", "N", "N", "N", "B", "B", "B", "B", "N", "N", "N", "N", "B", "B", "B", "B", "N", "N", "N", "N", "B", "B", "B", "B", "N", "N", "N", "N", "B", "B", "B", "B", "B", "B", "N", "N", "N", "B", "B", "N", "N", "N", "B", "B", "N", "B", "N", "B", "B", "B", "B", "B", "N", "N", "N", "N", "H", "H", "H", "H", "Hf", "Hf", "Hf", "H", "H", "H", "H", "H", "H", "Hf", "Hf", "Hf", "H", "H", "H", "H", "H", "H", "Hf", "Hf", "Hf", "H", "H", "H", "H", "H", "H", "Hf", "Hf", "Hf", "H", "H", "H", "H", "H", "H"], "cartesian_positions_angstrom": [[-6.39, -6.521, -12.545], [-1.286, -1.735, -12.55], [-3.836, -4.117, -12.561], [-5.1, -0.511, -11.468], [-2.578, -0.516, -11.454], [-5.15, -5.287, -11.368], [-2.521, -5.286, -11.368], [-2.596, -2.891, -11.397], [-5.082, -2.894, -11.409], [-3.829, -6.564, -10.461], [-3.853, -1.696, -10.38], [-6.388, -3.986, -10.335], [-2.5, -0.623, -9.354], [-5.177, -0.62, -9.351], [-2.749, -4.412, -9.199], [-4.922, -4.406, -9.195], [-1.283, -2.801, -8.358], [-3.836, -6.326, -8.283], [-3.838, -2.703, -8.323], [-6.389, -6.306, -8.25], [-2.529, -7.123, -8.22], [-5.141, -7.127, -8.221], [-2.582, -3.591, -8.222], [-5.094, -3.588, -8.221], [-1.281, -1.819, -7.081], [-5.114, -0.921, -7.059], [-2.555, -0.921, -7.054], [-3.834, -1.806, -7.056], [-3.835, -5.405, -7.019], [-6.392, -5.419, -7.026], [-2.567, -4.522, -6.99], [-5.106, -4.523, -6.996], [-1.279, -2.712, -5.757], [-5.104, -7.236, -5.742], [-3.835, -2.709, -5.754], [-2.547, -7.234, -5.746], [-2.558, -3.611, -5.734], [-5.111, -3.612, -5.738], [-6.38, -6.334, -5.733], [-3.826, -6.34, -5.748], [-1.273, -1.81, -4.475], [-2.547, -0.909, -4.47], [-3.832, -1.806, -4.478], [-6.386, -5.428, -4.469], [-2.558, -4.524, -4.464], [-3.83, -5.434, -4.471], [-5.113, -0.905, -4.474], [-5.103, -4.523, -4.467], [-6.387, -6.323, -3.194], [-3.832, -6.323, -3.194], [-3.832, -2.71, -3.194], [-1.278, -2.71, -3.194], [-5.11, -3.613, -3.194], [-2.555, -3.613, -3.194], [-2.555, 0.0, -3.194], [0.0, 0.0, -3.194], [-5.11, -4.517, -1.916], [-2.555, -4.517, -1.916], [-2.555, -0.903, -1.916], [-5.11, -0.903, -1.916], [-3.832, -1.807, -1.916], [-1.278, -1.807, -1.916], [-3.832, -5.42, -1.916], [-6.387, -5.42, -1.916], [-3.832, -2.71, -0.639], [-1.278, -2.71, -0.639], [-3.832, -6.323, -0.639], [-6.387, -6.323, -0.639], [-2.555, 0.0, -0.639], [0.0, 0.0, -0.639], [-2.555, -3.613, -0.639], [-5.11, -3.613, -0.639], [-2.555, -0.903, 0.639], [-5.11, -0.903, 0.639], [-2.555, -4.517, 0.639], [-5.11, -4.517, 0.639], [-3.832, -5.42, 0.639], [-6.387, -5.42, 0.639], [-1.278, -1.807, 0.639], [-3.832, -1.807, 0.639], [-3.832, -6.323, 1.916], [-6.387, -6.323, 1.916], [-1.278, -2.71, 1.916], [-3.832, -2.71, 1.916], [-2.555, -3.613, 1.916], [-5.11, -3.613, 1.916], [0.0, 0.0, 1.916], [-2.555, 0.0, 1.916], [-2.555, -4.517, 3.194], [-5.11, -4.517, 3.194], [-5.11, -0.903, 3.194], [-2.555, -0.903, 3.194], [-1.278, -1.807, 3.194], [-3.832, -1.807, 3.194], [-6.387, -5.42, 3.194], [-3.832, -5.42, 3.194], [-5.106, -7.22, 4.456], [-2.558, -7.221, 4.457], [-3.832, -6.314, 4.468], [-1.278, -2.726, 4.466], [-3.829, -2.724, 4.459], [-2.55, -3.623, 4.468], [-5.112, -3.618, 4.466], [-6.387, -6.324, 4.478], [-5.129, -0.916, 5.707], [-2.539, -0.915, 5.707], [-1.279, -1.809, 5.742], [-3.833, -1.798, 5.741], [-2.554, -4.536, 5.773], [-3.832, -5.413, 5.765], [-5.11, -4.535, 5.768], [-6.387, -5.438, 5.803], [-5.08, -7.206, 6.927], [-2.587, -7.206, 6.926], [-5.082, -3.521, 6.942], [-2.582, -3.522, 6.948], [-1.277, -2.73, 7.024], [-3.833, -6.315, 7.011], [-3.832, -2.67, 6.996], [-6.388, -6.448, 7.062], [-2.302, -0.788, 7.898], [-0.257, -0.799, 7.89], [-5.133, -4.277, 8.06], [-2.541, -4.277, 8.063], [-3.838, -0.632, 8.955], [-3.856, -5.459, 9.102], [-1.267, -3.1, 9.203], [-5.118, -6.705, 10.062], [-2.567, -6.702, 10.052], [-5.064, -1.852, 10.079], [-2.605, -1.856, 10.074], [-2.568, -4.305, 10.167], [-5.114, -4.308, 10.184], [-1.284, -0.685, 11.256], [-6.398, -5.539, 11.251], [-3.835, -3.084, 11.262], [-5.124, -6.74, 12.3], [-2.573, -4.321, 12.297], [-5.114, -1.876, 12.298], [-2.559, -6.74, 12.297], [-5.108, -4.318, 12.296], [-2.563, -1.871, 12.294], [-3.84, -5.528, 13.374], [-1.284, -3.109, 13.347], [-3.84, -0.703, 13.401], [-5.121, -4.315, 14.419], [-2.555, -1.914, 14.434], [-2.573, -6.732, 14.437], [-2.559, -4.313, 14.416], [-5.128, -1.915, 14.43], [-5.108, -6.731, 14.434], [-3.842, -3.117, 15.478], [-1.287, -0.712, 15.507], [-6.396, -5.522, 15.466], [-5.104, -1.915, 16.562], [-5.12, -6.709, 16.566], [-2.564, -4.325, 16.552], [-2.579, -1.919, 16.561], [-2.557, -6.711, 16.564], [-5.117, -4.325, 16.549]]}}, {"contact_face": "(110)", "contact_strains_percent": [4.3, 0.7], "area_angstrom2": 55.4, "formula": "H54B84Hf25N84", "electron_barrier_eV": 3.31, "hole_barrier_eV": 2.47, "interface_energy_J_per_m2": 3.04, "k_mesh": [6, 4, 1], "largest_force_eV_per_angstrom": 0.326, "relaxation_settled": true, "thickest_mixed_layer_angstrom": 0.0, "contact_atoms": 79, "contact_atoms_over_3.6_angstrom_from_the_semiconductors": 41, "structure_from_the_learned_potential": {"lattice_angstrom": [[-5.11, 0.0, 0.0], [-2.555, -10.84, 0.0], [1.251, 3.286, 30.145]], "species": ["H", "H", "H", "H", "H", "H", "H", "H", "H", "H", "H", "Hf", "Hf", "Hf", "Hf", "Hf", "H", "H", "H", "H", "H", "H", "N", "N", "N", "N", "N", "N", "B", "B", "B", "B", "B", "B", "B", "B", "B", "N", "N", "N", "N", "B", "B", "B", "N", "N", "N", "N", "B", "B", "B", "N", "B", "B", "N", "B", "N", "N", "B", "B", "B", "N", "N", "N", "B", "N", "B", "N", "B", "N", "N", "N", "N", "N", "N", "N", "B", "B", "B", "B", "B", "B", "N", "N", "N", "N", "N", "N", "B", "B", "B", "B", "B", "B", "N", "N", "N", "N", "N", "N", "B", "B", "B", "B", "B", "B", "N", "N", "N", "N", "N", "N", "B", "B", "B", "B", "B", "B", "N", "N", "N", "N", "N", "N", "B", "B", "B", "B", "B", "B", "N", "N", "N", "N", "N", "N", "B", "B", "B", "B", "B", "B", "N", "N", "B", "B", "N", "B", "N", "N", "N", "B", "B", "B", "B", "B", "N", "N", "N", "B", "B", "B", "N", "B", "N", "N", "N", "N", "B", "B", "N", "B", "N", "N", "N", "B", "B", "B", "B", "B", "B", "B", "B", "B", "N", "N", "N", "N", "N", "N", "H", "H", "H", "H", "H", "H", "Hf", "Hf", "Hf", "Hf", "Hf", "H", "H", "H", "H", "H", "H", "H", "H", "H", "H", "H", "Hf", "Hf", "Hf", "Hf", "Hf", "H", "H", "H", "H", "H", "H", "H", "H", "H", "H", "Hf", "Hf", "Hf", "Hf", "Hf", "H", "H", "H", "H", "H", "H", "H", "H", "H", "H", "Hf", "Hf", "Hf", "Hf", "Hf"], "cartesian_positions_angstrom": [[-2.487, -0.464, -11.704], [-5.012, -8.984, -11.617], [-5.069, -2.532, -11.654], [-2.536, -2.527, -11.655], [-5.108, -0.401, -11.624], [-5.102, -4.678, -11.575], [-2.5, -4.694, -11.575], [-2.582, -9.063, -11.544], [-5.125, -6.886, -11.418], [-2.483, -6.883, -11.414], [-6.053, -10.167, -10.674], [-1.256, -3.505, -10.487], [-3.815, -5.68, -10.429], [-3.884, -10.177, -10.452], [-3.815, -1.54, -10.457], [-6.389, -8.153, -10.236], [-5.182, -0.582, -9.377], [-2.46, -0.617, -9.342], [-2.594, -4.388, -9.344], [-5.05, -4.391, -9.333], [-4.825, -8.018, -9.235], [-2.837, -8.022, -9.234], [-1.274, -2.778, -8.336], [-3.826, -2.696, -8.332], [-6.386, -6.446, -8.314], [-3.834, -6.33, -8.282], [-6.395, -9.861, -8.27], [-3.836, -9.942, -8.256], [-5.085, -3.555, -8.216], [-2.569, -3.559, -8.229], [-2.535, -10.728, -8.21], [-5.136, -10.725, -8.192], [-2.57, -7.199, -8.2], [-5.094, -7.199, -8.199], [-1.281, -1.795, -7.065], [-1.273, -5.44, -7.073], [-3.83, -1.802, -7.041], [-5.104, -0.911, -7.045], [-2.565, -0.907, -7.036], [-5.106, -4.539, -7.034], [-2.557, -4.538, -7.04], [-3.834, -5.422, -7.023], [-6.385, -9.012, -6.986], [-3.835, -9.02, -6.992], [-2.567, -8.142, -6.976], [-5.099, -8.141, -6.978], [-1.28, -2.717, -5.768], [-3.833, -2.715, -5.76], [-5.11, -3.616, -5.752], [-2.555, -3.618, -5.75], [-5.11, -10.842, -5.732], [-6.388, -6.323, -5.755], [-7.664, -10.842, -5.734], [-5.105, -7.222, -5.723], [-3.83, -6.316, -5.731], [-2.557, -7.218, -5.725], [-6.387, -9.944, -5.732], [-3.833, -9.948, -5.734], [-1.275, -1.81, -4.476], [-3.833, -1.813, -4.471], [-1.277, -5.415, -4.478], [-2.556, -0.914, -4.479], [-5.11, -4.512, -4.478], [-5.11, -0.912, -4.478], [-3.83, -5.414, -4.465], [-2.554, -4.512, -4.476], [-6.386, -9.034, -4.461], [-5.112, -8.131, -4.46], [-3.834, -9.032, -4.461], [-2.555, -8.132, -4.468], [-1.278, -2.71, -3.194], [-3.832, -9.936, -3.194], [-3.832, -2.71, -3.194], [-6.387, -9.936, -3.194], [-6.387, -6.323, -3.194], [-3.832, -6.323, -3.194], [0.0, 0.0, -3.194], [-2.555, -7.227, -3.194], [-2.555, 0.0, -3.194], [-5.11, -7.227, -3.194], [-5.11, -3.613, -3.194], [-2.555, -3.613, -3.194], [-5.11, -0.903, -1.916], [-2.555, -8.13, -1.916], [-2.555, -0.903, -1.916], [-5.11, -8.13, -1.916], [-5.11, -4.517, -1.916], [-2.555, -4.517, -1.916], [-6.387, -9.033, -1.916], [-1.278, -5.42, -1.916], [-3.832, -9.033, -1.916], [-3.832, -5.42, -1.916], [-3.832, -1.807, -1.916], [-1.278, -1.807, -1.916], [-6.387, -9.936, -0.639], [-6.387, -6.323, -0.639], [-3.832, -9.936, -0.639], [-3.832, -6.323, -0.639], [-3.832, -2.71, -0.639], [-1.278, -2.71, -0.639], [-5.11, -7.227, -0.639], [-5.11, -3.613, -0.639], [-2.555, -7.227, -0.639], [-2.555, -3.613, -0.639], [-2.555, 0.0, -0.639], [0.0, 0.0, -0.639], [-5.11, -8.13, 0.639], [-5.11, -4.517, 0.639], [-2.555, -8.13, 0.639], [-2.555, -4.517, 0.639], [-2.555, -0.903, 0.639], [-5.11, -0.903, 0.639], [-3.832, -5.42, 0.639], [-3.832, -1.807, 0.639], [-1.278, -5.42, 0.639], [-1.278, -1.807, 0.639], [-3.832, -9.033, 0.639], [-6.387, -9.033, 0.639], [-3.832, -6.323, 1.916], [-3.832, -2.71, 1.916], [-6.387, -6.323, 1.916], [-1.278, -2.71, 1.916], [-3.832, -9.936, 1.916], [-6.387, -9.936, 1.916], [-2.555, -3.613, 1.916], [-2.555, 0.0, 1.916], [-5.11, -3.613, 1.916], [0.0, 0.0, 1.916], [-2.555, -7.227, 1.916], [-5.11, -7.227, 1.916], [-2.555, -4.517, 3.194], [-2.555, -0.903, 3.194], [-5.11, -4.517, 3.194], [-5.11, -0.903, 3.194], [-2.555, -8.13, 3.194], [-5.11, -8.13, 3.194], [-1.278, -1.807, 3.194], [-3.832, -9.033, 3.194], [-3.832, -1.807, 3.194], [-6.387, -9.033, 3.194], [-1.278, -5.42, 3.194], [-3.832, -5.42, 3.194], [-3.833, -2.71, 4.463], [-1.279, -2.712, 4.467], [-5.107, -3.613, 4.462], [-2.557, -3.614, 4.458], [-3.834, -9.935, 4.473], [-2.555, -10.836, 4.47], [-6.388, -9.936, 4.476], [-6.389, -6.333, 4.477], [-3.83, -6.34, 4.473], [-2.551, -7.238, 4.48], [-5.11, -10.837, 4.474], [-5.111, -7.231, 4.473], [-3.835, -1.801, 5.724], [-1.276, -1.798, 5.724], [-5.11, -4.529, 5.731], [-2.559, -4.519, 5.738], [-5.111, -0.898, 5.735], [-1.278, -5.418, 5.73], [-3.833, -5.427, 5.734], [-3.838, -9.035, 5.743], [-2.557, -0.897, 5.758], [-6.386, -9.034, 5.75], [-2.558, -8.138, 5.766], [-5.113, -8.124, 5.769], [-1.269, -2.719, 6.975], [-3.852, -2.716, 6.979], [-5.112, -3.604, 6.995], [-2.562, -3.582, 6.994], [-3.834, -9.952, 7.023], [-2.558, -10.842, 7.03], [-6.391, -9.954, 7.044], [-6.396, -6.324, 7.03], [-3.826, -6.322, 7.048], [-2.556, -7.22, 7.049], [-5.112, -10.856, 7.077], [-5.107, -7.209, 7.075], [-1.296, -5.312, 8.196], [-1.266, -1.78, 8.199], [-3.852, -1.782, 8.205], [-3.813, -8.979, 8.212], [-3.813, -5.3, 8.213], [-6.397, -8.97, 8.231], [-5.114, -4.522, 8.261], [-5.114, -0.915, 8.289], [-2.554, -4.447, 8.271], [-2.562, -1.026, 8.319], [-2.55, -8.121, 8.333], [-5.105, -8.184, 8.334], [-3.809, -9.824, 9.252], [-4.121, -2.592, 9.234], [-0.993, -2.599, 9.229], [-6.286, -6.069, 9.328], [-6.417, -9.794, 9.374], [-3.9, -6.005, 9.385], [-2.554, -2.706, 10.227], [-0.053, -0.229, 10.448], [-5.194, -4.803, 10.463], [-5.032, -8.905, 10.492], [-2.518, -6.938, 10.5], [-2.136, -4.858, 10.726], [-2.965, -9.078, 10.81], [-4.568, -10.801, 10.783], [-3.777, -1.447, 11.397], [-3.845, -3.645, 11.498], [-1.249, -1.525, 11.471], [-6.374, -10.082, 11.608], [-3.856, -5.785, 11.641], [-6.364, -7.93, 11.672], [-1.194, -3.554, 11.592], [-3.873, -7.836, 11.765], [-5.067, -2.494, 12.673], [-2.53, -4.669, 12.721], [-5.146, -6.806, 12.808], [-2.553, -9.014, 12.798], [-2.518, -0.376, 12.663], [-1.252, -1.445, 13.86], [-3.8, -3.585, 13.898], [-6.405, -5.709, 13.942], [-3.817, -7.894, 13.947], [-6.346, -10.125, 13.879], [-3.78, -1.429, 13.88], [-1.244, -3.566, 13.886], [-3.824, -5.722, 13.925], [-6.403, -7.918, 13.964], [-3.84, -10.125, 13.882], [-5.088, -0.378, 15.04], [-2.528, -2.507, 15.062], [-5.093, -4.626, 15.088], [-2.551, -6.788, 15.108], [-5.091, -9.018, 15.055], [-3.812, -10.115, 16.193], [-3.834, -1.449, 16.238], [-1.256, -3.57, 16.265], [-3.823, -5.709, 16.267], [-6.358, -7.907, 16.225], [-6.365, -10.116, 16.187], [-1.236, -1.442, 16.242], [-3.808, -3.569, 16.266], [-6.379, -5.709, 16.269], [-3.841, -7.908, 16.225], [-2.537, -9.021, 17.334], [-2.541, -0.34, 17.359], [-5.094, -2.543, 17.463], [-2.541, -4.617, 17.467], [-5.113, -6.814, 17.403]]}, "structure_relaxed_in_r2scan": {"lattice_angstrom": [[-5.11, 0.0, 0.0], [-2.555, -10.84, 0.0], [1.273, 3.284, 30.291]], "species": ["H", "H", "H", "H", "H", "H", "H", "H", "H", "H", "H", "Hf", "Hf", "Hf", "Hf", "Hf", "H", "H", "H", "H", "H", "H", "N", "N", "N", "N", "N", "N", "B", "B", "B", "B", "B", "B", "B", "B", "B", "N", "N", "N", "N", "B", "B", "B", "N", "N", "N", "N", "B", "B", "B", "N", "B", "B", "N", "B", "N", "N", "B", "B", "B", "N", "N", "N", "B", "N", "B", "N", "B", "N", "N", "N", "N", "N", "N", "N", "B", "B", "B", "B", "B", "B", "N", "N", "N", "N", "N", "N", "B", "B", "B", "B", "B", "B", "N", "N", "N", "N", "N", "N", "B", "B", "B", "B", "B", "B", "N", "N", "N", "N", "N", "N", "B", "B", "B", "B", "B", "B", "N", "N", "N", "N", "N", "N", "B", "B", "B", "B", "B", "B", "N", "N", "N", "N", "N", "N", "B", "B", "B", "B", "B", "B", "N", "N", "B", "B", "N", "B", "N", "N", "N", "B", "B", "B", "B", "B", "N", "N", "N", "B", "B", "B", "N", "B", "N", "N", "N", "N", "B", "B", "N", "B", "N", "N", "N", "B", "B", "B", "B", "B", "B", "B", "B", "B", "N", "N", "N", "N", "N", "N", "H", "H", "H", "H", "H", "H", "Hf", "Hf", "Hf", "Hf", "Hf", "H", "H", "H", "H", "H", "H", "H", "H", "H", "H", "H", "Hf", "Hf", "Hf", "Hf", "Hf", "H", "H", "H", "H", "H", "H", "H", "H", "H", "H", "Hf", "Hf", "Hf", "Hf", "Hf", "H", "H", "H", "H", "H", "H", "H", "H", "H", "H", "Hf", "Hf", "Hf", "Hf", "Hf"], "cartesian_positions_angstrom": [[-2.561, -0.432, -11.757], [-4.963, -8.955, -11.654], [-5.071, -2.508, -11.7], [-2.548, -2.51, -11.707], [-5.083, -0.37, -11.648], [-5.119, -4.648, -11.624], [-2.478, -4.654, -11.624], [-2.612, -9.018, -11.503], [-5.084, -6.822, -11.426], [-2.524, -6.819, -11.429], [-6.012, -10.027, -10.611], [-1.258, -3.473, -10.482], [-3.806, -5.571, -10.397], [-3.94, -10.225, -10.46], [-3.807, -1.583, -10.439], [-6.362, -8.024, -10.239], [-5.17, -0.602, -9.334], [-2.483, -0.644, -9.282], [-2.559, -4.39, -9.286], [-5.077, -4.387, -9.281], [-4.846, -8.025, -9.164], [-2.788, -8.021, -9.167], [-1.274, -2.766, -8.322], [-3.827, -2.7, -8.327], [-6.383, -6.427, -8.32], [-3.832, -6.316, -8.281], [-6.39, -9.878, -8.251], [-3.837, -9.944, -8.265], [-5.086, -3.551, -8.217], [-2.57, -3.554, -8.219], [-2.532, -10.723, -8.215], [-5.138, -10.723, -8.185], [-2.573, -7.191, -8.208], [-5.086, -7.194, -8.206], [-1.268, -1.79, -7.074], [-1.279, -5.443, -7.074], [-3.829, -1.802, -7.052], [-5.099, -0.904, -7.041], [-2.554, -0.907, -7.032], [-5.11, -4.539, -7.036], [-2.554, -4.536, -7.034], [-3.831, -5.416, -7.035], [-6.394, -9.003, -7.006], [-3.833, -9.019, -7.01], [-2.574, -8.126, -6.979], [-5.096, -8.132, -6.978], [-1.276, -2.708, -5.769], [-3.833, -2.715, -5.756], [-5.113, -3.616, -5.749], [-2.551, -3.614, -5.748], [-5.11, -10.84, -5.728], [-6.384, -6.321, -5.748], [-7.665, -10.834, -5.737], [-5.108, -7.223, -5.726], [-3.836, -6.315, -5.74], [-2.559, -7.216, -5.728], [-6.385, -9.933, -5.728], [-3.835, -9.941, -5.734], [-1.271, -1.806, -4.478], [-3.833, -1.809, -4.476], [-1.282, -5.418, -4.476], [-2.553, -0.912, -4.466], [-5.115, -4.515, -4.471], [-5.107, -0.904, -4.472], [-3.834, -5.416, -4.474], [-2.556, -4.512, -4.47], [-6.39, -9.029, -4.459], [-5.11, -8.129, -4.458], [-3.833, -9.031, -4.462], [-2.558, -8.125, -4.459], [-1.278, -2.71, -3.194], [-3.832, -9.936, -3.194], [-3.832, -2.71, -3.194], [-6.387, -9.936, -3.194], [-6.387, -6.323, -3.194], [-3.832, -6.323, -3.194], [0.0, 0.0, -3.194], [-2.555, -7.227, -3.194], [-2.555, 0.0, -3.194], [-5.11, -7.227, -3.194], [-5.11, -3.613, -3.194], [-2.555, -3.613, -3.194], [-5.11, -0.903, -1.916], [-2.555, -8.13, -1.916], [-2.555, -0.903, -1.916], [-5.11, -8.13, -1.916], [-5.11, -4.517, -1.916], [-2.555, -4.517, -1.916], [-6.387, -9.033, -1.916], [-1.278, -5.42, -1.916], [-3.832, -9.033, -1.916], [-3.832, -5.42, -1.916], [-3.832, -1.807, -1.916], [-1.278, -1.807, -1.916], [-6.387, -9.936, -0.639], [-6.387, -6.323, -0.639], [-3.832, -9.936, -0.639], [-3.832, -6.323, -0.639], [-3.832, -2.71, -0.639], [-1.278, -2.71, -0.639], [-5.11, -7.227, -0.639], [-5.11, -3.613, -0.639], [-2.555, -7.227, -0.639], [-2.555, -3.613, -0.639], [-2.555, 0.0, -0.639], [0.0, 0.0, -0.639], [-5.11, -8.13, 0.639], [-5.11, -4.517, 0.639], [-2.555, -8.13, 0.639], [-2.555, -4.517, 0.639], [-2.555, -0.903, 0.639], [-5.11, -0.903, 0.639], [-3.832, -5.42, 0.639], [-3.832, -1.807, 0.639], [-1.278, -5.42, 0.639], [-1.278, -1.807, 0.639], [-3.832, -9.033, 0.639], [-6.387, -9.033, 0.639], [-3.832, -6.323, 1.916], [-3.832, -2.71, 1.916], [-6.387, -6.323, 1.916], [-1.278, -2.71, 1.916], [-3.832, -9.936, 1.916], [-6.387, -9.936, 1.916], [-2.555, -3.613, 1.916], [-2.555, 0.0, 1.916], [-5.11, -3.613, 1.916], [0.0, 0.0, 1.916], [-2.555, -7.227, 1.916], [-5.11, -7.227, 1.916], [-2.555, -4.517, 3.194], [-2.555, -0.903, 3.194], [-5.11, -4.517, 3.194], [-5.11, -0.903, 3.194], [-2.555, -8.13, 3.194], [-5.11, -8.13, 3.194], [-1.278, -1.807, 3.194], [-3.832, -9.033, 3.194], [-3.832, -1.807, 3.194], [-6.387, -9.033, 3.194], [-1.278, -5.42, 3.194], [-3.832, -5.42, 3.194], [-3.838, -2.703, 4.459], [-1.278, -2.705, 4.459], [-5.111, -3.612, 4.464], [-2.559, -3.605, 4.457], [-3.835, -9.931, 4.47], [-2.553, -10.831, 4.47], [-6.379, -9.933, 4.472], [-6.387, -6.328, 4.466], [-3.828, -6.324, 4.473], [-2.554, -7.229, 4.474], [-5.107, -10.839, 4.479], [-5.106, -7.223, 4.473], [-3.833, -1.794, 5.727], [-1.268, -1.8, 5.73], [-5.119, -4.515, 5.739], [-2.557, -4.515, 5.724], [-5.107, -0.888, 5.736], [-1.281, -5.42, 5.73], [-3.839, -5.411, 5.736], [-3.831, -9.034, 5.746], [-2.547, -0.9, 5.755], [-6.378, -9.032, 5.75], [-2.55, -8.132, 5.758], [-5.104, -8.125, 5.761], [-1.271, -2.714, 6.979], [-3.849, -2.707, 6.976], [-5.113, -3.595, 7.013], [-2.562, -3.594, 7.008], [-3.822, -9.956, 7.028], [-2.548, -10.836, 7.035], [-6.383, -9.953, 7.044], [-6.391, -6.325, 7.034], [-3.828, -6.32, 7.042], [-2.553, -7.217, 7.053], [-5.104, -10.853, 7.074], [-5.107, -7.211, 7.07], [-1.3, -5.308, 8.195], [-1.256, -1.776, 8.202], [-3.858, -1.777, 8.209], [-3.808, -8.963, 8.2], [-3.813, -5.299, 8.216], [-6.401, -8.962, 8.228], [-5.116, -4.519, 8.263], [-5.113, -0.899, 8.28], [-2.554, -4.457, 8.273], [-2.557, -1.008, 8.328], [-2.549, -8.111, 8.327], [-5.102, -8.182, 8.316], [-3.813, -9.818, 9.226], [-4.077, -2.613, 9.157], [-1.018, -2.621, 9.154], [-6.287, -6.081, 9.284], [-6.419, -9.78, 9.313], [-3.918, -6.026, 9.327], [-2.54, -2.609, 10.218], [-0.07, -0.199, 10.411], [-5.194, -4.813, 10.464], [-5.03, -8.874, 10.48], [-2.546, -6.911, 10.455], [-2.146, -4.848, 10.728], [-2.957, -9.028, 10.791], [-4.602, -10.79, 10.793], [-3.792, -1.399, 11.4], [-3.859, -3.604, 11.484], [-1.205, -1.466, 11.499], [-6.377, -10.047, 11.622], [-3.843, -5.763, 11.651], [-6.388, -7.888, 11.647], [-1.158, -3.529, 11.59], [-3.888, -7.827, 11.76], [-5.057, -2.464, 12.72], [-2.532, -4.623, 12.733], [-5.136, -6.782, 12.832], [-2.544, -8.974, 12.811], [-2.524, -0.332, 12.715], [-1.238, -1.406, 13.908], [-3.789, -3.539, 13.936], [-6.412, -5.672, 13.977], [-3.815, -7.868, 13.987], [-6.338, -10.078, 13.932], [-3.78, -1.395, 13.926], [-1.233, -3.53, 13.925], [-3.808, -5.689, 13.963], [-6.4, -7.88, 13.999], [-3.84, -10.08, 13.942], [-5.082, -0.329, 15.111], [-2.517, -2.469, 15.11], [-5.088, -4.598, 15.143], [-2.547, -6.762, 15.157], [-5.091, -8.972, 15.13], [-3.808, -10.076, 16.275], [-3.832, -1.42, 16.296], [-1.245, -3.532, 16.324], [-3.8, -5.667, 16.339], [-6.349, -7.866, 16.309], [-6.356, -10.079, 16.276], [-1.214, -1.413, 16.305], [-3.788, -3.543, 16.329], [-6.378, -5.664, 16.333], [-3.841, -7.862, 16.309], [-2.531, -8.995, 17.42], [-2.53, -0.331, 17.438], [-5.073, -2.516, 17.527], [-2.517, -4.569, 17.556], [-5.12, -6.738, 17.494]]}}], "notes_on_the_results": {"notes": ["the search could add or remove atoms at the chemical potentials given, as if from a reservoir, and the interface energy includes what that gained; had the two crystals been their only source, with pure elements left over, the same cells would give 3.16 J/m², or less if those elements reacted in turn", "the learned potential has this contact's own cell up to 5% from r²SCAN's, so its choice of cells, and the strain energy that the interface energy rests on, are less sure"]}, "run_times": ["structure search with the learned potential PET-MAD, 2 runs (160 to 247 atoms): 1,347 to 2,015 s each on 16 vCPUs (AMD EPYC).", "r²SCAN relaxation in our DFT code, 2 runs (160 to 247 atoms): 542 to 652 s each on 16 vCPUs (Intel Xeon).", "r²SCAN single point in our DFT code (160 atoms): 734 s on 16 vCPUs (Intel Xeon).", "r²SCAN single point in our DFT code (247 atoms): 236 s on 16 vCPUs (Intel Xeon)."]}